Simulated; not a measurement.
{"formula": "Rb2Sn(IO3)6", "space_group": "R-3", "property": "phonon spectrum", "method": {"name": "harmonic phonons by finite displacements in r²SCAN", "program": "The DFT code for the forces and phonopy 4.13 for the interpolation, with our own scripts for the force constants and sums", "known_error": "In our tests of r²SCAN on insulators without moments, the highest optical frequency at Γ, without any longitudinal shift, was typically 1.3% from the measured one (91 crystals) and the entropy at 298 K 1.2% (62), with nine in ten within about 6 and 4%, but one soft polar mode was 30% too low."}, "notes": ["The force constants are from frozen waves at 4 distinct wavevectors, on a superlattice that is at least 15 Å across.", "The LO–TO splitting is from Born charges and ε∞ found by perturbation theory with r²SCAN.", "The optical frequencies at Γ are without the shift of the longitudinal modes.", "The sums over the modes are given whether or not the crystal survives to each temperature, and leave out anharmonicity and thermal expansion.", "An instability between the calculated wavevectors could be missed, as could a weak one to a uniform strain.", "The Debye temperature is that of a Debye spectrum with the same mean frequency, and can lie far from the usual one, which rests on the sound waves.", "The dispersion's lines are in the reciprocal axes of the conventional cell, and run from Γ up to the wave that doubles the primitive cell. A point with * is interpolated, which is least sure for the lowest branches, and can make a real mode imaginary. At ζ = 0 the longitudinal modes have their shift for that direction.", "Wavevectors q are in the reciprocal axes of the conventional cell.", "The values leave out spin–orbit coupling.", "The remaining notes are on the crystal's structure and ground state.", "The gap in r²SCAN is typically 20 to 30% too narrow, by our tests."], "values": {"has_imaginary_modes": false, "highest_frequency_cm-1": 834, "optical_frequencies_at_gamma_cm-1": [51, 62, 62, 63, 71, 71, 80, 80, 84, 90, 95, 100, 100, 105, 105, 107, 107, 113, 119, 119, 127, 133, 137, 144, 152, 152, 165, 165, 170, 181, 181, 190, 198, 198, 210, 210, 248, 256, 256, 267, 282, 282, 302, 309, 309, 317, 317, 338, 349, 354, 354, 359, 359, 384, 422, 424, 424, 430, 430, 449, 649, 649, 697, 697, 718, 738, 739, 760, 760, 766, 766, 767, 796, 796, 809, 821, 823, 823], "highest_longitudinal_frequency_at_gamma_cm-1": 834, "frequencies_at_zone_boundary_cm-1": {"q = (1/2, 0, 1/2)": [39, 39, 45, 50, 61, 62, 66, 70, 71, 74, 82, 83, 87, 88, 89, 101, 105, 108, 108, 109, 114, 117, 127, 130, 133, 136, 144, 145, 155, 166, 169, 176, 178, 184, 194, 196, 198, 206, 216, 248, 250, 260, 260, 277, 280, 304, 307, 316, 324, 325, 336, 350, 354, 356, 367, 375, 378, 421, 424, 430, 430, 436, 453, 645, 668, 683, 709, 724, 748, 750, 751, 767, 768, 774, 790, 798, 808, 812, 822, 823, 825], "q = (0, 0, 3/2)": [45, 45, 55, 64, 64, 66, 66, 72, 72, 72, 74, 80, 80, 88, 97, 97, 103, 103, 103, 108, 117, 118, 121, 121, 137, 137, 141, 141, 150, 152, 168, 176, 176, 186, 194, 198, 198, 206, 206, 246, 246, 256, 257, 270, 270, 322, 322, 323, 323, 330, 330, 342, 363, 363, 374, 376, 376, 418, 418, 430, 441, 441, 442, 668, 668, 682, 682, 740, 751, 751, 757, 757, 763, 783, 795, 795, 804, 814, 814, 819, 826], "q = (0, 1/2, 1)": [45, 46, 52, 56, 58, 60, 68, 73, 74, 77, 77, 84, 89, 90, 91, 96, 100, 103, 106, 109, 113, 117, 122, 126, 133, 136, 141, 149, 149, 163, 171, 175, 177, 185, 196, 197, 200, 203, 208, 237, 255, 261, 264, 265, 274, 306, 316, 317, 326, 330, 336, 343, 359, 363, 371, 376, 379, 415, 427, 430, 433, 442, 447, 649, 680, 680, 700, 729, 739, 743, 761, 768, 772, 772, 793, 795, 804, 814, 817, 825, 826]}, "dispersion_cm-1": {"(ζ, 0, 0)": {"ζ = 0": [0, 0, 0, 51, 62, 62, 63, 71, 78, 80, 80, 85, 90, 95, 100, 105, 105, 106, 107, 110, 113, 119, 119, 127, 133, 137, 144, 152, 165, 165, 165, 170, 181, 183, 190, 197, 197, 210, 214, 248, 257, 257, 267, 282, 290, 302, 309, 309, 317, 327, 338, 349, 354, 359, 359, 377, 384, 422, 424, 424, 430, 443, 449, 649, 649, 697, 718, 738, 739, 749, 760, 766, 766, 767, 778, 796, 809, 809, 821, 823, 823], "ζ = 3/4*": [42, 48, 51, 54, 60, 64, 66, 72, 74, 75, 80, 81, 84, 90, 95, 96, 100, 102, 104, 108, 112, 120, 123, 126, 138, 141, 142, 147, 152, 154, 166, 174, 178, 181, 194, 198, 203, 205, 210, 246, 249, 256, 264, 268, 274, 311, 317, 320, 324, 326, 336, 346, 356, 357, 375, 377, 378, 420, 421, 429, 437, 441, 446, 653, 669, 683, 701, 732, 739, 742, 760, 767, 770, 773, 790, 797, 806, 813, 819, 821, 829], "ζ = 3/2": [45, 46, 52, 56, 58, 60, 68, 73, 74, 77, 77, 84, 89, 90, 91, 96, 100, 103, 106, 109, 113, 117, 122, 126, 133, 136, 141, 149, 149, 163, 171, 175, 177, 185, 196, 197, 200, 203, 208, 237, 255, 261, 264, 265, 274, 306, 316, 317, 326, 330, 336, 343, 359, 363, 371, 376, 379, 415, 427, 430, 433, 442, 447, 649, 680, 680, 700, 729, 739, 743, 761, 768, 772, 772, 793, 795, 804, 814, 817, 825, 826]}, "(ζ, ζ, 0)": {"ζ = 0": [0, 0, 0, 51, 62, 62, 63, 71, 78, 80, 80, 85, 90, 95, 100, 105, 105, 106, 107, 110, 113, 119, 119, 127, 133, 137, 144, 152, 165, 165, 165, 170, 181, 183, 190, 197, 197, 210, 214, 248, 257, 257, 267, 282, 290, 302, 309, 309, 317, 327, 338, 349, 354, 359, 359, 377, 384, 422, 424, 424, 430, 443, 449, 649, 649, 697, 718, 738, 739, 749, 760, 766, 766, 767, 778, 796, 809, 809, 821, 823, 823], "ζ = 1/3*": [33, 38, 50, 54, 61, 64, 65, 72, 74, 77, 78, 84, 87, 89, 92, 97, 100, 105, 106, 113, 114, 117, 121, 129, 134, 137, 144, 147, 149, 163, 169, 177, 179, 184, 187, 196, 200, 209, 214, 242, 250, 258, 267, 272, 274, 305, 315, 316, 325, 327, 335, 346, 358, 362, 368, 377, 379, 417, 426, 428, 433, 442, 447, 648, 668, 685, 713, 727, 739, 744, 761, 767, 770, 772, 786, 801, 802, 811, 820, 825, 825], "ζ = 1/2": [45, 46, 52, 56, 58, 60, 68, 73, 74, 77, 77, 84, 89, 90, 91, 96, 100, 103, 106, 109, 113, 117, 122, 126, 133, 136, 141, 149, 149, 163, 171, 175, 177, 185, 196, 197, 200, 203, 208, 237, 255, 261, 264, 265, 274, 306, 316, 317, 326, 330, 336, 343, 359, 363, 371, 376, 379, 415, 427, 430, 433, 442, 447, 649, 680, 680, 700, 729, 739, 743, 761, 768, 772, 772, 793, 795, 804, 814, 817, 825, 826]}, "(0, 0, ζ)": {"ζ = 0": [0, 0, 0, 51, 62, 62, 71, 71, 73, 80, 80, 85, 95, 99, 100, 100, 105, 105, 107, 107, 114, 119, 119, 133, 136, 142, 144, 152, 152, 165, 165, 170, 181, 181, 191, 197, 197, 210, 210, 248, 257, 257, 267, 282, 282, 309, 309, 309, 317, 317, 338, 349, 354, 354, 359, 359, 391, 422, 424, 424, 430, 430, 459, 649, 649, 697, 697, 719, 739, 760, 760, 766, 766, 767, 796, 796, 806, 821, 823, 823, 834], "ζ = 3/4*": [43, 43, 55, 58, 58, 60, 67, 67, 68, 76, 76, 85, 88, 91, 91, 98, 98, 99, 111, 111, 116, 120, 120, 128, 140, 143, 143, 146, 156, 157, 157, 179, 179, 179, 197, 197, 204, 205, 205, 251, 254, 254, 262, 272, 272, 310, 315, 315, 324, 324, 337, 347, 353, 353, 373, 373, 381, 422, 422, 427, 437, 437, 449, 656, 656, 694, 694, 729, 741, 741, 759, 766, 771, 771, 795, 795, 807, 818, 818, 822, 831], "ζ = 3/2": [45, 45, 55, 64, 64, 66, 66, 72, 72, 72, 74, 80, 80, 88, 97, 97, 103, 103, 103, 108, 117, 118, 121, 121, 137, 137, 141, 141, 150, 152, 168, 176, 176, 186, 194, 198, 198, 206, 206, 246, 246, 256, 257, 270, 270, 322, 322, 323, 323, 330, 330, 342, 363, 363, 374, 376, 376, 418, 418, 430, 441, 441, 442, 668, 668, 682, 682, 740, 751, 751, 757, 757, 763, 783, 795, 795, 804, 814, 814, 819, 826]}}, "density_of_states": {"bin_width_cm-1": 50, "percent_of_modes": [3, 17, 15, 10, 5, 6, 9, 6, 7, 1, 0, 0, 1, 3, 4, 8, 6]}, "mean_frequency_cm-1": 328, "mean_frequency_by_element_cm-1": {"Rb": 83, "Sn": 202, "I": 193, "O": 407}, "debye_temperature_of_the_mean_frequency_K": 629, "widest_gap_cm-1": 186, "branch_groups": [{"branches": 39, "range_cm-1": [0, 216], "kinetic_energy_percent": {"O": 43, "I": 36, "Rb": 15}}, {"branches": 6, "range_cm-1": [237, 290], "kinetic_energy_percent": {"O": 85}}, {"branches": 12, "range_cm-1": [302, 391], "kinetic_energy_percent": {"O": 89, "I": 10}}, {"branches": 6, "range_cm-1": [415, 459], "kinetic_energy_percent": {"O": 86}}, {"branches": 18, "range_cm-1": [645, 834], "kinetic_energy_percent": {"O": 91}}], "zero_point_energy_meV_per_atom": 60.9, "vibrational_free_energy_meV_per_atom": {"50 K": 60, "100 K": 57, "200 K": 43, "298 K": 21, "600 K": -85, "1000 K": -280}, "vibrational_entropy_J_per_K_mol_atoms": {"50 K": 3.2, "100 K": 8.8, "200 K": 18.3, "298 K": 25.5, "600 K": 40.5, "1000 K": 52.7}, "isochoric_heat_capacity_J_per_K_mol_atoms": {"50 K": 5.6, "100 K": 10.8, "200 K": 16.5, "298 K": 19.5, "600 K": 23.1, "1000 K": 24.2}, "isochoric_specific_heat_at_298_K_J_per_g_K": 0.394, "mean_on_site_force_constant_N_per_m": {"Rb": 38, "Sn": 405, "I": 589, "O": 216}, "rms_displacement_along_one_axis_at_298_K_Å": {"Rb": 0.13, "Sn": 0.09, "I": 0.096, "O": 0.13}, "rms_displacement_along_one_axis_at_0_K_Å": {"Rb": 0.051, "Sn": 0.034, "I": 0.037, "O": 0.067}, "rms_displacement_by_axis_at_298_K_Å": {"Rb": {"c": 0.129, "perpendicular to c": 0.13}, "Sn": {"c": 0.094, "perpendicular to c": 0.088}, "I": {"c": 0.1, "perpendicular to c": 0.094}, "O": {"c": 0.13, "perpendicular to c": 0.13}}}, "structure": {"cell": {"a": 11.523, "c": 11.563}, "sites": [["Rb", "6c", 0, 0, 0.334], ["Sn", "3a", 0, 0, 0], ["I", "18f", 0.0177, 0.4033, 0.7786], ["O", "18f", 0.043, 0.5733, 0.3588], ["O", "18f", 0.0637, 0.1589, 0.1116], ["O", "18f", 0.0669, 0.5433, 0.1223]], "relaxed_in": "r²SCAN", "starting_structure": "a calculated one from the Materials Cloud three-dimensional crystals database, as copied in the data set Massive Atomic Diversity"}, "ground_state": {"method": "r²SCAN", "program": "dft", "energy_above_hull_meV_per_atom": 0, "magnetic_order": "none"}, "notes_on_the_results": {"notes": ["The zone's boundary is listed only where a wave doubles the cell. The softest mode there has 56% of its kinetic energy on I and 36% on O. O moves furthest."]}, "run_times": {"this_property": ["r²SCAN single point, 29 runs (27 atoms, 24 k-points): 23 to 42 s each on 4 vCPUs, summing to 18 min.", "r²SCAN single point, 99 runs (54 atoms, 12 k-points): 10 to 23 s each on 16 vCPUs (AMD EPYC), summing to 29 min.", "r²SCAN DFPT permittivity and Born charges with their ground state (27 atoms, 3×3×3 k-mesh, further k-points of its own for the field's response): 21 s on 16 vCPUs (AMD EPYC).", "phonopy, phonon spectrum and thermal properties from given force constants (27 atoms): 5 s on 4 vCPUs (AMD EPYC).", "phonopy, phonon density of states from given force constants (27 atoms): 3 s on 4 vCPUs (AMD EPYC).", "phonopy, phonon dispersion from given force constants (27 atoms): 2 s on 4 vCPUs (AMD EPYC).", "Together these used 9.1 vCPU-hours."]}}